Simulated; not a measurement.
{"compound": "Os(C10H14)(acac)2", "formula": "C20H28O4Os", "g_per_mol": 522.7, "ligands_with_charges_guessed_from_their_bond_lengths": {"C10H14": "CC1=CCC2C=CCC1C2, bound by 4 C in the start", "acac": "CC(=O)C=C(C)[O-], bound by 2 O in the start"}, "crystal": "This packing is hypothetical. The start is the measured structure of Ru(C10H14)(acac)2 (at 200 K, Hiroi et al., 2013, doi:10.1021/ol400963d; COD 1512070), with its Ru replaced by Os. A real crystal of the compound, if there is one, may pack or join in another way, which would probably make it less volatile. As it's used here, it's in P2_1/c and is made of molecules, with 4 C20H28O4Os in a primitive cell.", "method": "Plane-wave PAW DFT in VASP 6.6.1, at 520 eV, without spin–orbit coupling. rev-vdW-DF2 relaxed the crystal, with its cell and in its starting symmetry unless a mode at Γ proved clearly unstable, and the free molecule. r²SCAN-D4, r²SCAN+rVV10 and, in all but the dearest crystals, PBE0-D4 are single points on those structures. The compound is taken to stay this crystal and to evaporate whole: melting, other crystal forms, the loss of a ligand and decomposition weren't calculated, so a value doesn't show that it can be sublimed. Each molecule is in a cube that keeps it over 9 Å from its images, with a dipole correction. The crystal's k-mesh is 2×1×1 for its energies, in a primitive cell of 7.7×14.9×16.1 Å, and repeats over at least 10.5 Å for its relaxation. PBE0's exact exchange is cut off at 7 Å in both phases. No larger or smaller molecule was tried in the vapour. Its vibrations weren't calculated, so it has no vapour pressure, and the crystal's stability is untested.", "known_errors": ["In a check against measurements, rev-vdW-DF2 met our marks for enthalpies and temperatures, but missed our mark for changes between like compounds. They're mostly halides, carbonyls, cyclopentadienyls and β-diketonates, with no amide or alkoxide. Some vibrations, single points and gases' shapes were redone after its first scores.", "On 69 measured crystals the enthalpy's mean error was 13% in rev-vdW-DF2, 13% in r²SCAN-D4, 19% in r²SCAN+rVV10 and 11% in PBE0-D4, with biases of +8%, +3%, +17% and +3%. Part of that is the measurements', as two of one compound differ by 13% on average, in the 39 that have several. In rev-vdW-DF2 the change between 92 like pairs was off by 14 kJ/mol (81% of its mean size), with the right sign in 40 of the 53 changes of 10 kJ/mol or more.", "On 29, the kelvins at which a measured pressure is reached were off by 8%, 12%, 8% and 12%, in that order of methods, and the pressures by a mean 1.0, 1.6, 1.0 and 1.7 powers of ten. For the 16 metal-organics, hypothetical packings included, log10 of the calculated pressure over the measured one averaged +1.2, +1.9, +0.1 and +2.4, and 9 M(acac)3's entropies of sublimation were 12 to 20% too high, which r²SCAN+rVV10's high enthalpies offset.", "Hypothetical packings were off by 24% in 25 enthalpies and 15% in 6 temperatures, in rev-vdW-DF2. The worst temperature, ZrBr4's, was off by -44%.", "A second DFT program, our DFT code, repeated 44 early crystals' static energies on the same structures. It differed by a mean 1.5% in r²SCAN+rVV10, but was always lower in rev-vdW-DF2: by 4 to 7% for compounds with carbon, and by up to 18% for halides.", "In small crystals, 680 eV (six tested) or finer grids (five) moved the static energies by 0.6% at most. Another 3 Å on the least vacuum and the mesh's least repeat (eleven) moved them by up to 0.3%, or 2% in SbI3. A larger cell for the vibrations moved six crystals' entropies by up to 1.6%, and their lowest optical modes by up to 7%, but in 39 whose first cell had forces of over 0.04 eV/Å it moved the entropy by up to 6%, and in 17 of those a low mode by 10 to 58%. ", "For a random 30 early molecules of over 35 atoms, a longer search of the gas's shapes, from another seed, gained at most 0.6 kJ/mol (0.3% of the static energy). "], "spin": {"net_unpaired_electrons": "0", "about": "The lowest that was found in r²SCAN, for the molecule in its starting shape. It's held in both phases, with the crystal's molecules parallel.", "others_in_kJ_per_mol_above_it": {"2": 214}}, "sublimation": [{"change": "Os(C10H14)(acac)2, crystal → Os(C10H14)(acac)2, gas", "static_energy_kJ_per_mol": {"rev-vdW-DF2": 133.7, "r²SCAN-D4": 120.6, "r²SCAN+rVV10": 140.2, "PBE0-D4": 116.0, "range": "24.2 kJ/mol, 19% of their mean size"}, "enthalpy_at_298_K_kJ_per_mol_guessed_as_2RT_less": {"rev-vdW-DF2": 128.8, "r²SCAN-D4": 115.6, "r²SCAN+rVV10": 135.2, "PBE0-D4": 111.1, "range": "24.1 kJ/mol, 20% of their mean size"}}], "parts_of_the_first_static_energy_kJ_per_mol": {"parting_the_rigid_molecules_in_rev-vdW-DF2": 137.9, "their_relaxing_in_the_gas_in_rev-vdW-DF2": -4.1, "the_D4_term_of_r²SCAN-D4": 84.6, "the_D4_term_of_PBE0-D4": 134.7}, "in_rev-vdW-DF2": {"mean_bonds_Å": {"relaxed_crystal": {"Os–O": 2.09, "Os–C": 2.177}, "gas": {"Os–O": 2.088, "Os–C": 2.177}}, "crystal": {"density_g_per_cm3": 1.878, "short_contacts_between_molecules_Å": {"H···H": 2.02, "C···H": 2.63, "O···H": 2.48}, "space_group": "P2_1/c", "hall_symbol": "-P 2ybc", "cell_Å_and_degrees": [7.719, 14.889, 17.569, 90.0, 113.697, 90.0], "fractional_sites": "Os 0.8240 0.2760 0.3241; O 0.6713 0.1687 0.2518; O 0.0673 0.2197 0.3191; O 0.5435 0.3175 0.2884; O 0.8155 0.3294 0.2125; C 0.9194 0.0966 0.2268; C 0.5007 0.3879 0.1586; C 0.7304 0.1082 0.2159; C 0.0727 0.1499 0.2766; C 0.4409 0.3569 0.2194; C 0.6794 0.3733 0.1574; C 0.5792 0.0465 0.1593; C 0.2688 0.1258 0.2848; C 0.2364 0.3674 0.2058; C 0.7229 0.4110 0.0875; C 0.0214 0.1197 0.4509; C 0.0217 0.3505 0.5460; C 0.1983 0.3305 0.4574; C 0.6902 0.3117 0.4610; C 0.8397 0.3853 0.4765; C 0.1081 0.2799 0.5082; C 0.0378 0.3751 0.3869; C 0.8683 0.3997 0.3955; C 0.7580 0.2320 0.4268; C 0.9548 0.2154 0.4493; H 0.9501 0.0419 0.1929; H 0.3961 0.4237 0.1059; H 0.4624 0.0872 0.1157; H 0.5204 0.0064 0.1961; H 0.6319 0.0007 0.1243; H 0.3553 0.1069 0.3499; H 0.3398 0.1839 0.2711; H 0.2680 0.0692 0.2446; H 0.1506 0.3141 0.1638; H 0.1787 0.4324 0.1767; H 0.2193 0.3602 0.2645; H 0.7959 0.3603 0.0655; H 0.8196 0.4688 0.1107; H 0.5944 0.4334 0.0350; H 0.9156 0.0788 0.4018; H 0.0462 0.0884 0.5115; H 0.1561 0.1167 0.4431; H 0.9869 0.3223 0.5963; H 0.1246 0.4052 0.5735; H 0.3019 0.3808 0.4964; H 0.2751 0.2849 0.4326; H 0.6752 0.2945 0.5195; H 0.5503 0.3333 0.4158; H 0.7940 0.4489 0.4952; H 0.2168 0.2399 0.5573; H 0.0737 0.4103 0.3404; H 0.7804 0.4526 0.3546; H 0.6629 0.1737 0.4075"}, "gas": {"Os(C10H14)(acac)2": {"search": "The learned potential OrbMol-v2 relaxed 16 shaken starts, with any groups turned, and no other isomer tried. DFT relaxed the shape that it has in the crystal's start, and the potential's lowest. They ended within 0.3 kJ/mol.", "ligand_atoms_at_bonding_distance": "Os has 4 C and 4 O", "dipole_D": 2.47, "structure_Å": "Os -0.106 0.023 0.078; O 0.600 -0.521 -1.811; O 1.416 -1.142 0.903; O -1.094 1.386 -1.161; O 1.503 1.354 0.139; C 2.570 -1.687 -1.143; C 0.640 3.055 -1.295; C 1.679 -1.153 -2.090; C 2.401 -1.652 0.246; C -0.600 2.487 -1.612; C 1.612 2.484 -0.456; C 1.954 -1.315 -3.563; C 3.444 -2.278 1.138; C -1.514 3.191 -2.584; C 2.911 3.206 -0.205; C -0.638 -3.084 0.218; C -2.942 -0.884 2.335; C -0.547 -0.971 2.889; C -3.120 -0.105 0.013; C -2.853 0.363 1.448; C -1.659 -1.697 2.121; C -0.360 0.363 2.200; C -1.441 0.977 1.506; C -1.959 -1.001 -0.359; C -1.269 -1.771 0.623; H 3.465 -2.182 -1.521; H 0.878 4.012 -1.757; H 1.926 -0.329 -4.052; H 1.159 -1.925 -4.019; H 2.924 -1.792 -3.754; H 2.977 -3.058 1.761; H 3.842 -1.513 1.823; H 4.270 -2.719 0.566; H -1.684 2.542 -3.457; H -1.101 4.150 -2.922; H -2.494 3.362 -2.112; H 3.753 2.549 -0.475; H 3.007 3.427 0.869; H 2.983 4.142 -0.773; H -0.268 -3.056 -0.818; H -1.391 -3.892 0.289; H 0.199 -3.358 0.879; H -3.841 -1.463 2.062; H -3.032 -0.620 3.402; H -0.832 -0.839 3.950; H 0.397 -1.535 2.869; H -4.081 -0.651 -0.045; H -3.179 0.741 -0.687; H -3.593 1.119 1.759; H -1.783 -2.725 2.504; H 0.457 0.998 2.562; H -1.400 2.062 1.348; H -1.940 -1.371 -1.393"}}}, "run_times": ["r²SCAN single point on a molecule, to choose its spin, in VASP, 2 runs (53 atoms): 81 to 286 s each on 16 vCPUs (AMD EPYC, Intel Xeon).", "rev-vdW-DF2 relaxation of a crystal and its cell in VASP (212 atoms): 2,515 s on 32 vCPUs (Intel Xeon).", "single points on a crystal, up to r²SCAN+rVV10, in VASP (212 atoms): 460 s on 32 vCPUs (Intel Xeon).", "single points on a crystal, up to PBE0, in VASP (212 atoms): 2,382 s on 32 vCPUs (AMD EPYC).", "rev-vdW-DF2 single point on a molecule in its crystal's shape, in VASP (53 atoms): 166 s on 16 vCPUs (Intel Xeon).", "a search of a molecule's shapes, with the learned potential OrbMol-v2 (53 atoms): 58 s on 8 vCPUs (Intel Xeon).", "rev-vdW-DF2 relaxation of a molecule in VASP, 2 runs (53 atoms): 1,417 to 2,298 s each on 16 vCPUs (AMD EPYC, Intel Xeon).", "single points on a molecule, up to r²SCAN+rVV10, in VASP (53 atoms): 431 s on 16 vCPUs (Intel Xeon).", "single points on a molecule, up to PBE0, in VASP (53 atoms): 404 s on 16 vCPUs (AMD EPYC)."]}